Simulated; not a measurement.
{"formula": "DyCrO3", "space_group": "Pnma", "property": "lattice thermal conductivity", "of": {"temperature_K": 600}, "method": {"name": "the phonons' Boltzmann equation with three-phonon, four-phonon and isotope scattering but none by spins, and wave-like tunnelling between branches, on forces from r²SCAN+U", "program": "Our DFT code, phono3py 4.13 and FourPhonon 1.3, with our own scripts for the force constants", "known_error": "In our test of r²SCAN near 300 K on 44 crystals that are bonded in three dimensions, it lay typically 13% above single crystals' measured values and 50% above polycrystals', and one in ten was off by a factor of 2. None of those was a metal or a magnet, or held hydrogen."}, "notes": ["The conductivity is a mean over directions, for the perfect lattice as it is at 0 K, whether or not that survives to this temperature.", "The force constants were fitted to the forces in 70 randomly displaced supercells, with Born charges found by perturbation theory in our DFT code with PBEsol+U, on the crystal as relaxed in that, with a U of 2.8 eV on Cr.", "The forces are those of the antiferromagnetic state that was calculated, at 0 K. Heat that the spins carry is left out, and so is their scattering of phonons. That scattering would lower the lattice's part, above all where the spins are disordered. In our test at 300 K, MnF₂, MnO and MnTe, and NiO and Fe₂O₃ with a U, came out at 0.7 to 1.4 times their measured conductivities, but Cr₂O₃ at 3.4 times.", "The strongest bonds set the cubic forces' share, which says little of a loosely held atom.", "The carriers' medians are weighted by the heat that each mode carries, and that of the free path needn't be the product of the other two. These medians follow whichever modes still carry the heat, so more scattering can raise them.", "Branches are counted from the lowest at each wavevector.", "The phonons' mesh has 315 wavevectors, and a listed mode's share of the heat is that of all its equivalent wavevectors together. The modes nearest Γ also stand for the longer waves that the mesh misses, so their shares, and those of the lowest frequencies, depend on the mesh.", "Tunnelling between branches is in the conductivity, and is left out of the shares of the heat and of the medians.", "The 4f levels of Dy, which scatter phonons and hold heat in a real crystal, are left out.", "The heat capacity and the diffusivity too are the vibrations' alone.", "Wavevectors q are in the reciprocal axes of the conventional cell.", "Our tests of these vibrations against measurement had no crystal with a partly filled 4f shell in the core.", "The remaining notes are on the crystal's structure and ground state.", "Dy is calculated as trivalent, with its 4f electrons held in the core, so their moment and levels are left out. Its PAW file is pslibrary's, regenerated with an added f projector that was set by agreement with VASP.", "In our tests on oxides, the gap in r²SCAN with a U missed measured ones by 0.5 eV on average, and was about as often too wide as too narrow.", "r²SCAN+U can choose the wrong magnetic order, or give one to a crystal that really has none."], "caution": "The crystal's structure or ground state is in some doubt; see the notes after the results.", "structure": {"cell": {"a": 5.53, "b": 7.538, "c": 5.234}, "sites": [["Dy", "4c", 0.068, 0.25, 0.4815], ["Cr", "4a", 0, 0, 0], ["O", "4c", 0.4645, 0.25, 0.6069], ["O", "8d", 0.1983, 0.5546, 0.6935]], "relaxed_in": "r²SCAN+U (U = 1 eV on Cr)", "starting_structure": "a measured one from the Crystallography Open Database"}, "values": {"conductivity_W_per_m_K": 4.4, "conductivity_by_axis_W_per_m_K": {"a": 4.7, "b": 4.3, "c": 4.4}, "isotopically_pure_conductivity_W_per_m_K": 4.5, "conductivity_in_100_nm_grains_W_per_m_K": 3.2, "conductivity_by_axis_within_one_100_nm_grain_W_per_m_K": {"a": 3.3, "b": 3.1, "c": 3.0}, "frequency_below_which_heat_is_carried_in_100_nm_grains_cm-1": {"50%": 73, "90%": 300}, "percent_of_heat_by_the_lowest_three_branches_in_100_nm_grains": 67, "lattice_thermal_diffusivity_mm2_per_s": 1.3, "isochoric_heat_capacity_MJ_per_m3_K": 3.52, "heat_carriers": {"median_free_path_nm": 38, "median_speed_km_per_s": 3.1, "median_lifetime_ps": 11, "percent_of_heat_capacity_that_carries_half_the_heat": 0.42}, "frequency_below_which_heat_is_carried_cm-1": {"50%": 65, "90%": 264}, "percent_of_heat_by_frequency_cm-1": {"0 to 50": 31, "50 to 100": 48, "100 to 150": 5, "150 to 200": 1, "200 to 250": 4, "250 to 300": 4, "300 to 350": 2, "over 350": 5}, "percent_of_heat_by_branch": {"1": 25, "2": 22, "3": 29, "4": 2, "5": 1, "6": 1, "7 to 60": 19}, "modes_that_carry_the_most_heat": [{"branch": 3, "at": "q = (0, 0, 1/9)", "equivalent_wavevectors": 2, "frequency_cm-1": 45, "speed_km_per_s": 6.1, "lifetime_ps": 38, "percent_of_heat": 6.4}, {"branch": 3, "at": "q = (1/7, 0, 0)", "equivalent_wavevectors": 2, "frequency_cm-1": 55, "speed_km_per_s": 5.9, "lifetime_ps": 23, "percent_of_heat": 4.8}, {"branch": 3, "at": "q = (1/7, 1/5, 0)", "equivalent_wavevectors": 4, "frequency_cm-1": 79, "speed_km_per_s": 5.4, "lifetime_ps": 12, "percent_of_heat": 3.6}, {"branch": 3, "at": "q = (1/7, 0, 1/9)", "equivalent_wavevectors": 4, "frequency_cm-1": 73, "speed_km_per_s": 5.8, "lifetime_ps": 11, "percent_of_heat": 3.5}, {"branch": 3, "at": "q = (0, 1/5, 0)", "equivalent_wavevectors": 2, "frequency_cm-1": 56, "speed_km_per_s": 5.8, "lifetime_ps": 15, "percent_of_heat": 3.2}, {"branch": 3, "at": "q = (0, 1/5, 1/9)", "equivalent_wavevectors": 4, "frequency_cm-1": 70, "speed_km_per_s": 5.4, "lifetime_ps": 11, "percent_of_heat": 3.1}, {"branch": 1, "at": "q = (1/7, 0, 1/9)", "equivalent_wavevectors": 4, "frequency_cm-1": 35, "speed_km_per_s": 3.0, "lifetime_ps": 30, "percent_of_heat": 2.7}, {"branch": 3, "at": "q = (1/7, 1/5, 1/9)", "equivalent_wavevectors": 8, "frequency_cm-1": 88, "speed_km_per_s": 4.8, "lifetime_ps": 6.5, "percent_of_heat": 2.7}], "heat_capacity_weighted_anharmonic_linewidth_percent_of_frequency": 3.1, "cubic_forces_at_classical_thermal_displacements_percent_of_harmonic": 19, "four_phonon_percent_of_heat_carrying_phonons_scattering": 14, "tunnelling_percent_of_conductivity": 11}, "ground_state": {"method": "r²SCAN+U", "program": "our DFT code", "energy_above_hull_meV_per_atom": 0, "magnetic_order_without_4f_moments": "antiferromagnetic"}, "notes_on_the_results": {"notes": ["The conductivity would be 16% higher without four-phonon scattering, and unchanged in the relaxation-time approximation.", "Our own correction for the longest sound waves, which phono3py's mesh samples poorly, gives 17% of the conductivity.", "The grains' walls are taken to scatter every phonon. The conductivity in grains includes 0.50 W/(m K) of tunnelling, which was calculated again with the walls' scattering added to the modes' widths. The values by axis within one grain include tunnelling.", "Tunnelling isn't calculated again for the mean values without four-phonon scattering and with one isotope of each element, but is held at 0.50 W/(m K).", "By the fitted force constants, the lowest optical mode at Γ is 90 cm⁻¹, moving the atoms mostly along b, with 87% of its kinetic energy on Dy; and the lowest mode of the waves that double the cell, at q = (0, 1/2, 0), is 72 cm⁻¹, moving the atoms mostly along c, with 73% of its kinetic energy on Dy, 14% on O and 13% on Cr. A mode can be low because its atoms are heavy, so these shares needn't show which atom is held most loosely.", "A separate calculation of its harmonic spectrum, by frozen waves, found no imaginary mode at its own wavevectors.", "The remaining notes are on the crystal's structure and ground state.", "Learned potentials relaxed some other structures of this formula and put them higher, and DFT didn't calculate them, so one may still be lower."]}, "run_times": {"this_property": ["Drawing of randomly displaced supercells: 2 s on 4 vCPUs (AMD EPYC).", "Our DFT code, r²SCAN+U single point, 74 runs (spin-polarised): from 14 s (80 atoms, 4 k-points) to 86 s (100 atoms, 6 k-points) on 16 vCPUs, summing to 36 min.", "Our DFT code, PBEsol+U single point (20 atoms, 54 k-points, spin-polarised): 28 s on 4 vCPUs (AMD EPYC).", "Our DFT code, PBEsol+U single point (20 atoms, 200 k-points, spin-polarised): 17 s on 16 vCPUs (AMD EPYC).", "Our DFT code, PBEsol+U relaxation (20 atoms, 54 k-points, spin-polarised, 6 steps): 45 s on 16 vCPUs (AMD EPYC).", "Our DFT code, PBEsol+U single point with band energies, 2 runs (20 atoms, 200 k-points, spin-polarised): 26 s (bands at 56 k-points) and 29 s (bands at 101 k-points) on 16 vCPUs (AMD EPYC).", "Our DFT code, PBEsol+U DFPT permittivity and Born charges with their ground state (20 atoms, 72 k-points, 288-point k-mesh for the field's response in a reduced basis, spin-polarised): 4.2 min on 16 vCPUs (AMD EPYC).", "phono3py and FourPhonon, phonon Boltzmann transport with three-phonon scattering and randomly sampled four-phonon processes, after a fit of force constants to given forces (20 atoms, 315 three-phonon q-points): 5.9 min on 16 vCPUs (AMD EPYC).", "Together these used 13 vCPU-hours."]}}